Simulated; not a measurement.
{"formula": "La2CoO4", "space_group": "I4/mmm", "property": "electric field gradients and quadrupole couplings", "method": {"name": "r²SCAN+U (U = 2.3 eV on Co)", "program": "dft", "known_error": "In our tests on 74 crystals, none a known magnet or with a U, 83 quadrupole couplings lay typically 10% from the measured ones, but small ones can be far off, and in four salts with nearly degenerate d orbitals Fe's Mössbauer splittings were mostly 1.6 to 3 times too large."}, "notes": ["The gradients are for atoms at rest. Vzz is the tensor's principal value of largest size. A coupling is the size of eQVzz/h, for the isotope's tabulated quadrupole moment Q (Stone, IAEA, INDC(NDS)-0833, 2021). A site's number counts its element's sites in the structure's order.", "The gradients are those of the magnetic state, whose order, uneven filling of the orbitals or slight distortion can give a site a gradient or an asymmetry that the structure's symmetry forbids. Where it makes a site's atoms differ, the largest is given. An NQR line leaves out the hyperfine field of that order, which would split it.", "The remaining notes are on the crystal's structure and ground state.", "A real form can lie above another if it is made at high pressure or temperature. DFT can also misrank two forms, as r²SCAN puts rutile above anatase, and hcp Co above bcc.", "In our tests on oxides, the gap in r²SCAN with a U missed measured ones by 0.5 eV on average, and was about as often too wide as too narrow.", "r²SCAN+U can choose the wrong magnetic order, or give one to a crystal that really has none."], "caution": "The crystal's structure or ground state is in some doubt; see the notes after the results.", "structure": {"cell": {"a": 3.885, "c": 12.712}, "sites": [["La", "4e", 0, 0, 0.3623], ["Co", "2a", 0, 0, 0], ["O", "4c", 0, 0.5, 0], ["O", "4e", 0, 0, 0.1811]], "relaxed_in": "r²SCAN+U (U = 2.3 eV on Co)", "starting_structure": "a calculated one from the Materials Project"}, "values": {"sites": {"La": {"Vzz_1e21_V_per_m2": -17.0, "asymmetry": 0.0, "isotope": "139La", "quadrupole_coupling_size_MHz": 84.7, "highest_NQR_line_MHz": 18.2}, "Co": {"Vzz_1e21_V_per_m2": -11.3, "asymmetry": 0.0, "Vzz_axis": "along c", "isotope": "59Co", "quadrupole_coupling_size_MHz": 114, "highest_NQR_line_MHz": 24.5}, "O1": {"Vzz_1e21_V_per_m2": 2.34, "asymmetry": 0.42, "isotope": "17O", "quadrupole_coupling_size_MHz": 1.45, "highest_NQR_line_MHz": 0.421}, "O2": {"Vzz_1e21_V_per_m2": -1.96, "asymmetry": 0.0, "isotope": "17O", "quadrupole_coupling_size_MHz": 1.21, "highest_NQR_line_MHz": 0.364}}}, "ground_state": {"method": "r²SCAN+U", "program": "dft", "energy_above_hull_meV_per_atom": 26, "magnetic_order": "antiferromagnetic"}, "notes_on_the_results": {"notes": ["By Löwdin's projections, Co's d orbitals hold 7.30 electrons, and dxy + dx²−y² − (dxz + dyz)/2 − dz² is −0.76, with z along the axis of Vzz. These counts move charge from anions to cations, so they compare only between sites with like neighbours, and to about 0.03 electron. A positive imbalance makes Vzz more positive, but uneven p orbitals, which aren't counted, often outweigh it.", "The remaining notes are on the crystal's structure and ground state.", "Another structure of this formula, one from the Materials Project in space group Cmce, lies 13 meV per atom below the crystal.", "The electrons with a U may settle in several states, and this is the lowest that a search found in this cell."]}, "run_times": {"this_property": ["r²SCAN+U single point with electric field gradients (14 atoms, 200 k-points, spin-polarised): 14 s on 16 vCPUs (AMD EPYC).", "r²SCAN+U single point (14 atoms, 200 k-points, spin-polarised): 19 s on 16 vCPUs (AMD EPYC).", "Together these used 8.8 vCPU-minutes."]}}